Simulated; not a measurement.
{"formula": "AgAuZn2", "space_group": "P4/mmm", "property": "plasma frequency and Fermi velocity", "method": {"name": "r²SCAN", "program": "The DFT code and BoltzTraP2 26.3.1", "known_error": "In our tests on 28 metals, its plasma frequencies missed the measured ones by 13% in the median and were mostly too high, most of all in the magnets Fe and FeSn, at 1.7 and 2.6 times the measured."}, "notes": ["BoltzTraP2 interpolated the bands from 294 irreducible k-points. The sums over the Fermi surface are at 300 K, without spin–orbit coupling. The plasma frequency is Drude's, unscreened. All electrons are taken to have one mean free path λ, which isn't calculated. Correlations that make electrons heavier are left out."], "structure": {"cell": {"a": 4.288, "c": 3.382}, "sites": [["Ag", "1a", 0, 0, 0], ["Au", "1c", 0.5, 0.5, 0], ["Zn", "2e", 0, 0.5, 0.5]], "relaxed_in": "r²SCAN", "starting_structure": "a calculated one from the Open Quantum Materials Database"}, "values": {"plasma_frequency_eV": 9.14, "rms_fermi_velocity_1e5_m_per_s": 14.7, "resistivity_times_mean_free_path_1e-16_ohm_m2": 8.81, "lowest_plasma_frequency_eV": 8.86, "highest_plasma_frequency_eV": 9.28, "resistivity_times_mean_free_path_along_best_axis_1e-16_ohm_m2": 8.48, "resistivity_times_mean_free_path_along_worst_axis_1e-16_ohm_m2": 9.54}, "ground_state": {"method": "r²SCAN", "program": "dft", "energy_above_hull_meV_per_atom": 19, "magnetic_order": "none"}, "notes_on_the_results": {"notes": ["The plasma frequency is 9.28 eV in the ab plane and 8.86 along c, with a root mean square of 9.14. On their own k-mesh, these sums have 0.23 states per eV and atom at the Fermi level.", "The resistivity times λ is 8.48 × 10⁻¹⁶ Ω m² in the ab plane and 9.54 along c, with a harmonic mean of 8.81.", "The remaining notes are on the crystal's structure and ground state.", "The crystal lies 19 meV per atom above another structure of this formula, a measured one (COD 2310025) in space group Fm-3m."]}, "run_times": {"this_property": ["r²SCAN single point with band energies, 3 runs (4 atoms, 686 k-points): from 10 s (bands at 120 k-points) to 18 s (bands at 320 k-points) on 4 vCPUs (Intel Xeon), summing to 41 s.", "BoltzTraP2, band interpolation and Boltzmann transport, 2 runs (4 atoms, 4 bands): 9 s (120 irreducible k-points) and 9 s (294 irreducible k-points) on 4 vCPUs (Intel Xeon).", "Together these used 3.9 vCPU-minutes."]}}